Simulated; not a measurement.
{"series": "Loss of NEt2 from La(NEt2)Z2 as a radical, in the gas", "what_changes": "the ligand Z, which stays", "about": "These values are gathered from the members' own records, and the series may have further members that aren't given here. A pair of members is compared in the methods that have both. The methods disagree on it if two put it in opposite orders, each by more than any stated margin, and it's otherwise too close to tell if one is within that margin. Signs are counted likewise. A percentage is null where the mean size is within the margin. Agreement between methods doesn't show that they're right.", "quantities": [{"quantity": "the reaction's enthalpy at 298 K, in kJ/mol", "methods_and_checks": ["Single points, in Gaussian bases, on PBE0-D3(BJ) structures, with shared vibrational and spin–orbit terms. CCSD(T) is in a triple-zeta basis, with MP2's correction to quadruple zeta. A member may never have been made. The check that follows covers only the members that are marked as within it. On 30 measured transition metals' bond enthalpies (nearly all to F, Cl or methyl, and none of them to Zr or Hf), ωB97M-V is off by a mean of 18 kJ/mol (4.8%), and passes the marks that were set beforehand."], "members": [{"member": "LaCp2(NEt2) (Z = Cp)", "note": "CCSD(T) is unsure for LaCp2, whose T1 diagnostic is 0.070.", "ωB97M-V": 352.9, "PBE0-D3(BJ)": 325.7, "r²SCAN-D4": 318.7, "ωB97M(2)": 344.7, "CCSD(T)": 352.2}, {"member": "LaCl2(NEt2) (Z = Cl)", "ωB97M-V": 372.1, "PBE0-D3(BJ)": 354.8, "r²SCAN-D4": 344.6, "ωB97M(2)": 367.9, "CCSD(T)": 368.6}, {"member": "La(NEt2)3 (Z = NEt2, diethylamido)", "ωB97M-V": 345.4, "PBE0-D3(BJ)": 321.1, "r²SCAN-D4": 311.0, "ωB97M(2)": 334.4, "CCSD(T)": 339.4}], "agreement": {"margin": 4.0, "all methods": {"on_each_member's_sign": {"agree": 3, "disagree": 0}, "on_each_pair's_order": {"agree": 3, "disagree": 0}}, "PBE0-D3(BJ) against ωB97M-V": {"on_each_member's_sign": {"agree": 3, "disagree": 0}, "on_each_pair's_order": {"agree": 3, "disagree": 0}, "mean_difference": -22.9, "mean_absolute_difference_as_percent_of_the_mean_size": 6.4, "mean_absolute_difference_in_changes_between_members_as_percent_of_their_mean_size": 37.1}, "r²SCAN-D4 against ωB97M-V": {"on_each_member's_sign": {"agree": 3, "disagree": 0}, "on_each_pair's_order": {"agree": 3, "disagree": 0}, "mean_difference": -32.0, "mean_absolute_difference_as_percent_of_the_mean_size": 9.0, "mean_absolute_difference_in_changes_between_members_as_percent_of_their_mean_size": 25.8}, "ωB97M(2) against ωB97M-V": {"on_each_member's_sign": {"agree": 3, "disagree": 0}, "on_each_pair's_order": {"agree": 3, "disagree": 0}, "mean_difference": -7.8, "mean_absolute_difference_as_percent_of_the_mean_size": 2.2, "mean_absolute_difference_in_changes_between_members_as_percent_of_their_mean_size": 25.5}, "CCSD(T) against ωB97M-V": {"on_each_member's_sign": {"agree": 3, "disagree": 0}, "on_each_pair's_order": {"agree": 3, "disagree": 0}, "mean_difference": -3.4, "mean_absolute_difference_as_percent_of_the_mean_size": 1.0, "mean_absolute_difference_in_changes_between_members_as_percent_of_their_mean_size": 19.9}}}, {"quantity": "the length of the bond that breaks, in Å", "methods_and_checks": ["Relaxed in PBE0-D3(BJ), in the DFT code. On 33 measured gas-phase bond lengths, PBE0-D3(BJ) is off by a mean of 0.009 Å (0.5%), and passes the marks that were set beforehand."], "members": [{"member": "LaCp2(NEt2) (Z = Cp)", "PBE0-D3(BJ)": 2.292}, {"member": "LaCl2(NEt2) (Z = Cl)", "PBE0-D3(BJ)": 2.201}, {"member": "La(NEt2)3 (Z = NEt2, diethylamido)", "PBE0-D3(BJ)": 2.306}]}]}